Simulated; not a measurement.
{"formula": "BaSrCuSi3", "space_group": "Fmmm", "property": "relaxed structure and formation energy", "method": {"name": "r²SCAN", "program": "dft", "known_error": "On alloys and other crystals with few anions or none in our tests, it missed measured formation enthalpies by 0.05 eV per atom and volumes by 1.5% on average. Its competing phases and elements may have used one too. Put on one zero, their energies agreed within 0.13 meV per atom in nine of ten, but about one magnetic run in fifty ended in another state."}, "notes": ["A learned potential took the relaxation's first steps, and DFT finished it. No distortion of lower symmetry was looked for, except any that an order of spins or orbitals brings, so the crystal may be unstable against one.", "The hull is built from a list of measured and predicted phases of these elements, in the same method. Most of those were relaxed by a learned potential and then loosely by DFT, which in a few left the potential's cell as it was.", "In our tests the cohesive energies of 22 transition metals missed by 0.4 eV per atom on average, and a compound carries its elements' errors in proportion.", "The states at the Fermi level are averaged over about 0.1 eV.", "A label such as Si1 counts that element's sites, in the structure's order.", "Our list of phases has no other structure of this formula, so none was compared."], "structure": {"cell": {"a": 8.305, "b": 9.745, "c": 14.239}, "sites": [["Ba", "8h", 0, 0.2459, 0], ["Sr", "8f", 0.25, 0.25, 0.25], ["Cu", "8i", 0, 0, 0.3326], ["Si", "8i", 0, 0, 0.1691], ["Si", "16n", 0.2484, 0, 0.4148]], "relaxed_in": "r²SCAN", "before_relaxation": {"source": "a calculated one from the Open Quantum Materials Database", "space_group": "Fmmm", "cell": {"a": 8.349, "b": 9.736, "c": 14.336}, "sites": [["Ba", "8h", 0, 0.2452, 0], ["Sr", "8f", 0.25, 0.25, 0.25], ["Cu", "8i", 0, 0, 0.3322], ["Si", "8i", 0, 0, 0.168], ["Si", "16n", 0.2484, 0, 0.4152]]}}, "values": {"formation_energy_eV_per_atom": -0.52, "energy_above_hull_meV_per_atom": 4, "cohesive_energy_eV_per_atom": 4.14, "band_gap_eV": 0.0, "states_at_fermi_level_per_eV_per_atom": 0.15, "unenhanced_sommerfeld_coefficient_mJ_per_K2_per_mol_of_atoms": 0.36, "density_g_per_cm3": 4.3, "volume_Å3_per_atom": 24.01, "magnetic_order": "none", "dimensions_of_bonding": 3, "is_polar": false, "nearest_neighbours_Å": {"Cu–Si": 2.33, "Sr–Si": 3.38, "Ba–Si": 3.4}, "neighbours": {"Ba": "10 Si (6 at 3.40 and 4 at 3.44 Å), 2 Cu at 3.44 Å, 4 Sr at 4.12 Å and 2 Ba at 4.15 Å", "Sr": "8 Si (4 at 3.38 and 4 at 3.40 Å), 4 Cu at 3.41 Å, 4 Ba at 4.12 Å and 2 Sr at 4.15 Å", "Cu": "3 Si (1 at 2.33 and 2 at 2.37 Å), 4 Sr at 3.41 Å and 2 Ba at 3.44 Å", "Si1": "1 Cu at 2.33 Å, 2 Si at 2.41 Å, 2 Ba at 3.40 Å and 4 Sr at 3.40 Å", "Si2": "1 Cu at 2.37 Å, 2 Si at 2.41 and 2.42 Å, 2 Sr at 3.38 Å and 4 Ba (2 at 3.40 and 2 at 3.44 Å)"}, "lowest_mixture_of_other_formulas": [{"formula": "Ba2CuSi3", "space_group": "Fddd", "share_of_atoms": 0.5, "formation_energy_eV_per_atom": -0.499, "structure_is_by_analogy": true}, {"formula": "Sr2CuSi3", "space_group": "Fmmm", "share_of_atoms": 0.5, "formation_energy_eV_per_atom": -0.549, "structure_is_from": "OQMD"}], "energy_above_that_mixture_meV_per_atom": 4}, "notes_on_the_results": {"notes": ["The formation energy is relative to bcc Ba, fcc Sr (ferromagnetic in r²SCAN, unlike the real metal; the moments lower it by about 8 meV per atom), fcc Cu and diamond Si.", "The relaxed crystal is itself among the listed phases, one from OQMD.", "No moments survive from a start with parallel spins.", "It has no gap, as the valence and conduction bands overlap, by at least 0.67 eV."]}, "run_times": {"relaxation_and_ground_state": ["The learned potential PET-MAD, first guess at the structure, which DFT may not use (12 atoms): 11 s on 4 vCPUs (AMD EPYC).", "r²SCAN single point, 4 runs (12 atoms): from 8 s (128 k-points, light settings) to 30 s (300 k-points) on 4 vCPUs (AMD EPYC), summing to 75 s.", "r²SCAN relaxation (12 atoms, 144 k-points, 5 steps): 13 s on 16 vCPUs (AMD EPYC).", "r²SCAN single point with band energies, 3 runs (12 atoms, 189 k-points): from 13 s (bands at 32 k-points) to 36 s (bands at 452 k-points) on 16 vCPUs (AMD EPYC), summing to 68 s.", "r²SCAN single point with band energies (12 atoms, 189 k-points, bands at 25 k-points): 15 s on 4 vCPUs (AMD EPYC).", "Together these used 28 vCPU-minutes."]}}